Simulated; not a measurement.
{"defect": "W in place of Hf", "place": "0.6 Å into the amorphous HfO₂ from interface 1, amorphous InGaZn₄O₇ under amorphous HfO₂", "stack": "amorphous HfO₂ on amorphous InGaZn₄O₇", "series": ["an impurity on one Hf site of amorphous HfO₂ (at atom Hf175) in a stack of amorphous HfO₂ on amorphous InGaZn₄O₇, by its element"], "model": "The clean cell has 263 atoms and is 11.0 × 11.0 Å in the plane. It repeats 14 Å of amorphous InGaZn₄O₇ and 12 Å of amorphous HfO₂, with no vacuum. The periodic stack has 14 Å of amorphous InGaZn₄O₇ and 12 Å of amorphous HfO₂, with two abrupt interfaces and no hydrogen. Both glasses were melted and quenched together, with walls to keep their cations from mixing, on the learned potential NEP89, and then annealed on the learned potential PET-MAD, while a restraint kept the layers from polarising along the normal. This one was chosen from 10 that r²SCAN relaxed, by their energies, gaps, built-in fields and odd coordinations. r²SCAN aged it by keeping whichever of 560 local disturbances lowered it, and relaxed its atoms and its period at a fixed area. It is one model of many possible local structures.", "method": "Plane-wave PAW DFT in our DFT code, with waves that fade out about a cutoff of 510 eV and end at 561, the one k-point (¼, ¼, ¼) and 0.01 eV of Gaussian smearing. The meta-GGA r²SCAN and the screened hybrid HSE06 each relaxed all the atoms, at a fixed lattice. The learned potential PET-MAD, which knows no charge, relaxed 42 starts near this site and proposed 8 forms. Rough neutral single points, and then the relaxed states' orbitals, suggested which charges could be stable with the Fermi level between about 0.0 and 4.1 eV on HSE06's scale below. No charge past ±4 was tried, nor past ±2 in a cell that differs from the clean one only by an O atom or an added H. r²SCAN relaxed the likeliest forms, and some that were built by rule, with the charge +2, +1 or 0. In each charge that it held, it also relaxed any new form among the lowest two that another learned potential found from those forms and 32 or more distortions. That search had two rounds, whose starts and forms are counted together, repeats included. The second had more and other distortions, and handed up to twice as many forms to r²SCAN. HSE06 relaxed the lowest of them and further starts, with the charge +2, +1 or 0. Each charge's lowest state was then solved again, in every functional, with a free spin and a search for lower electronic states. A charge counts only if it stays at the defect. Its periodic images are removed by this study's own solution of Komsa and Pasquarello's model, with a Gaussian charge and a fitted dipole between layers of calculated permittivity, lined up at the far atoms. As a check, HSE06 relaxed each state again in a cell of twice the area, without that search. A layer's band edges are calculated apart, in the same functional on a k-mesh, and lined up by the potential at its inner atoms. They are the bulk material's, and lack a thin layer's confinement, though a monolayer's are those of the lone sheet. A crystal's have r²SCAN's shift from spin–orbit coupling, which nothing else has, and a glass's lie in the tails of its bands. No energy has vibrations or temperature.", "known_errors": "Against 10 measured levels of dangling bonds at Si and SiC under SiO₂, HSE06 was 0.58 eV off on average (28% of the gap). That failed our check, as it did no better between like cases than predicting no change. On Si its +1/0 levels were on average 0.31 eV too low (28%), and its 0/−1 levels 0.13 eV too high (12%). On SiC those of a C adatom over a second-layer C, which may not be the measured centre, were 2.01 eV too high (62%). Against 46 measured levels of main-group defects in bulk crystals, placed in the middle of such stacks' channels, HSE06 gave a value for 43, and was 0.13 eV off on average (7% of the gap). That missed our marks, but beat predicting no change between like cases. Against 24 measured levels of transition metals placed likewise, HSE06 was 0.18 eV off on average (13% of the gap). That passed our check. Against 9 measured levels in insulators, which are less surely assigned, HSE06 gave a value for 7, and was 0.54 eV off on average (8% of the insulator's calculated gap), mostly too low. That missed our marks, but beat predicting no change between like cases. Against 36 measured valence offsets at insulators, HSE06 was 0.73 eV off on average (36% of their size), mostly too low. That missed our marks, but beat predicting no change between like cases. HSE06's isotropic hyperfine couplings were a median of 22% from 9 measured ones. That missed our marks, but beat predicting no change between like cases. A 4×4 k-mesh moved r²SCAN's formation energies of seven defects by up to 0.03 eV (about 1%) in a stack on Si that is 12 Å wide, and a Si vacancy's by 0.18 eV (about 5%) in one of 11 Å. The search for forms had one round unless the method says two, and it can miss a lower one, above all in a glass. After one round, a harder search put some charge over 0.1 eV lower in r²SCAN in 18 of 70 random defects, by 0.55 eV on average (19% of those formation energies) and up to 1.3. After two, a third round did so in 8 of 50 others, by 0.47 eV on average (23% of those formation energies) and up to 1.0. A state with fewer than two unpaired electrons had our DFT code's light search for lower electronic states, and its standard one lowered none of 180 such states. In 139 defects, VASP's r²SCAN levels on the same structures differed by 0.02 eV on average (0.8% of the first layer's HSE06 gap).", "notes": ["The defect may have further levels in its own layer's wider gap, since a charge whose orbital lies in the bands of amorphous InGaZn₄O₇ can't be kept on it here.", "In HSE06 the valence band of amorphous HfO₂ reaches into the gap of amorphous InGaZn₄O₇, to 0.28 eV, so a level or a Fermi level under that lies in that band.", "At a level outside the gap of amorphous InGaZn₄O₇, one of the two charges would in time give its carrier to those bands. It stays at the defect here, since this thin cell's gap is wider or its own atoms hold it."], "conventions": "Edges, levels and orbitals count from each functional's own valence edge of amorphous InGaZn₄O₇, where that layer comes nearest to the defect. A formation energy has the Fermi level there, and exchanges atoms with bcc W and hcp Hf. A solid element has its r²SCAN structure, a dense k-mesh, and no spin unless it's Cr, Mn, Fe, Co or Ni. A hybrid's energy for a metal is a doubtful zero, as the program often warned there of an unstable state, and its search lowered Co and Ni by 0.1 to 0.3 eV an atom. Atoms keep their numbers in the clean stack. The near atoms' places count from the defect's centre, with z across the layers. Each is at its periodic image nearest that, so a bond may cross the cell's edge. An IAO charge is an atom's charge in our DFT code's intrinsic atomic orbitals. A distortion includes any shift of whole layers against each other, which so small a cell can exaggerate.", "the_site_in_the_clean_stack_in_HSE06": {"atoms": [{"atom": "Hf175", "bonds_angstrom": ["O 1.939", "O 1.977", "O 2.015", "O 2.046", "O 2.187"], "iao_charge": 1.47}]}, "band_edges_eV": {"HSE06": {"amorphous InGaZn₄O₇": {"valence": 0.0, "conduction": 2.47}, "amorphous HfO₂": {"valence": 0.28, "conduction": 5.83}}, "HISS": {"amorphous InGaZn₄O₇": {"valence": 0.0, "conduction": 3.4}, "amorphous HfO₂": {"valence": 0.32, "conduction": 6.68}}, "TASK": {"amorphous InGaZn₄O₇": {"valence": 0.0, "conduction": 2.25}, "amorphous HfO₂": {"valence": 0.1, "conduction": 5.41}}, "r²SCAN": {"amorphous InGaZn₄O₇": {"valence": 0.0, "conduction": 1.32}, "amorphous HfO₂": {"valence": 0.14, "conduction": 4.58}}}, "lowest held charges as the Fermi level rises through the gap of amorphous InGaZn₄O₇": {"HSE06": ["+2"], "HISS": ["+2", "+1"], "TASK": ["+2"], "r²SCAN": ["+2"]}, "charge_transition_levels": [{"charges": "+2/+1", "eV": {"HSE06": 2.92, "HISS": 3.25, "TASK": 2.37}, "against amorphous InGaZn₄O₇": {"over the conduction edge": ["HSE06", "TASK"], "in the gap": ["HISS"]}, "in_HSE06": {"both_charges_can_be_the_lowest": true, "mass_weighted_distortion_angstrom_root_u": 5.7, "note": "The two charges differ in their bonds, so the distortion and any relaxation energy include that rebonding, which may have a barrier.", "from the edges of amorphous InGaZn₄O₇, eV": {"over_valence": 2.92, "under_conduction": -0.45}, "from the edges of amorphous HfO₂, eV": {"over_valence": 2.64, "under_conduction": 2.91}, "at the fixed atoms of charge +1": {"vertical_level_eV": 1.77, "relaxation_energy_eV": 1.15}, "eV in a cell of twice the area": 2.92}}], "charge_states": [{"charge": "+2", "formation_energy_eV": {"HSE06": -1.01, "HISS": -1.77, "r²SCAN": 0.62}, "in_HSE06": {"net_spin_moment_mu_B": 0, "atoms": [{"atom": "W264", "bonds_angstrom": {"O210": 1.757, "O236": 1.813, "O243": 1.822, "O195": 1.855, "O220": 2.079}, "iao_charge": 1.99}, {"atom": "Zn24", "bonds_angstrom": {"O84": 1.965, "O129": 1.981, "O68": 2.158, "O230": 2.215}, "bond_angles_degrees": [82.9, 84.3, 89.6, 93.8, 100.8, 164.0], "iao_charge": 1.5, "iao_charge_in_the_clean_stack": 1.5}, {"atom": "O236", "bonds_angstrom": {"W264": 1.813, "Hf145": 2.171}, "bond_angles_degrees": [154.0], "iao_charge": -0.77, "iao_charge_in_the_clean_stack": -0.92}, {"atom": "Zn37", "bonds_angstrom": {"O117": 1.976, "O137": 2.008, "O127": 2.034, "O220": 2.135}, "bond_angles_degrees": [100.3, 100.7, 101.7, 107.7, 114.4, 128.5], "iao_charge": 1.5, "iao_charge_in_the_clean_stack": 1.5}, {"atom": "O210", "bonds_angstrom": {"W264": 1.757, "Hf182": 2.342}, "bond_angles_degrees": [155.1], "iao_charge": -0.69, "iao_charge_in_the_clean_stack": -0.84}, {"atom": "Hf164", "bonds_angstrom": {"O184": 1.997, "O218": 2.031, "O77": 2.082, "O72": 2.116, "O219": 2.125, "O135": 2.2}, "iao_charge": 1.55, "iao_charge_in_the_clean_stack": 1.55}, {"atom": "O233", "bonds_angstrom": {"Hf181": 1.965, "Hf182": 2.117, "Hf161": 2.178}, "bond_angles_degrees": [96.3, 124.3, 136.7], "iao_charge": -0.74, "iao_charge_in_the_clean_stack": -0.75}], "new_bonds_angstrom": {"Zn24–O230": 2.21, "O195–W264": 1.86, "O210–W264": 1.76, "O220–W264": 2.08, "O236–W264": 1.81, "O243–W264": 1.82}, "broken_bonds_angstrom": {"Zn24–O236": 2.64, "Zn37–O210": 2.48, "Hf164–O233": 2.9}, "largest_move_of_a_host_atom_angstrom": {"within 5 Å": 0.34, "beyond": 0.31}, "localised_orbitals": [{"eV": 3.75, "spin": "both", "filling": 0.0, "share_on_the_near_atoms": 0.9, "largest_shares": {"W264": 0.52, "O195": 0.09}}, {"eV": 4.12, "spin": "both", "filling": 0.0, "share_on_the_near_atoms": 0.84, "largest_shares": {"W264": 0.47, "O210": 0.1, "O236": 0.08, "O195": 0.07}}], "included_correction_for_periodic_images_eV": 0.14, "near_atoms_angstrom": {"W264": [0.07, 0.07, 0.02], "O210": [-0.24, -1.54, 0.66], "O236": [-1.21, 1.31, -0.27], "O243": [1.73, 0.53, -0.58], "O195": [0.67, 0.7, 1.66], "O220": [-0.1, -0.77, -1.87], "Zn36": [1.63, 0.03, -2.65], "O131": [-2.9, -1.22, 0.19], "Zn37": [-0.05, -2.86, -1.43], "O190": [2.57, -1.66, -1.56], "Zn35": [-1.35, -0.05, -3.19], "Hf158": [-0.31, -0.37, 3.55], "O213": [0.8, -1.91, 3.01], "O191": [1.94, 3.11, 0.39], "O68": [1.18, 1.96, -2.93], "Zn24": [-0.55, 3.01, -2.18], "Hf150": [2.29, 2.09, 2.15], "Hf145": [-2.9, 2.55, 0.31], "O117": [1.01, -3.8, -0.05], "Hf182": [0.24, -3.44, 1.93], "O84": [-1.71, 1.87, -3.29], "O77": [-2.02, -1.67, 3.31], "O127": [-1.88, -3.69, -1.11], "O129": [0.31, 4.56, -1.3], "O137": [0.56, -3.82, -3.08], "O233": [-0.55, -4.46, 3.61], "O230": [-0.63, 4.4, -3.91], "Hf161": [-1.93, 5.27, 2.5], "Hf164": [-2.88, -3.05, 4.61], "O218": [-4.73, -2.41, 4.07], "O184": [-3.21, -1.53, 5.86], "O72": [-1.32, -3.3, 6.02], "O219": [-3.29, -5.02, 3.92], "Hf181": [-0.01, -4.78, 5.47], "O135": [-3.83, -4.15, 6.27]}}, "change of HSE06's formation energy in a cell of twice the area, eV": -0.01, "higher_forms_without_the_electronic_search": {"HSE06": [{"eV_higher": 0.05, "net_spin_moment_mu_B": 0, "new_bonds_angstrom": {"Zn29–O122": 2.08, "Hf150–O243": 2.53, "Hf168–O195": 2.33, "Hf171–O227": 2.22, "Hf179–O198": 2.51, "O195–W264": 1.81, "O210–W264": 1.81, "O220–W264": 1.91, "O236–W264": 1.96, "O243–W264": 1.79}, "broken_bonds_angstrom": {"Zn29–O243": 3.18, "Zn32–O190": 2.56, "Zn36–O243": 3.09, "Zn37–O220": 2.75, "O70–Hf153": 2.93, "O75–Hf165": 3.5, "O119–Hf171": 3.3, "Hf150–O195": 4.14, "Hf159–O196": 2.92, "Hf160–O227": 3.46, "Hf164–O233": 3.09}}], "r²SCAN": [{"eV_higher": 0.08, "net_spin_moment_mu_B": 0, "new_bonds_angstrom": {"Hf150–O243": 2.51, "Hf168–O195": 2.33, "Hf171–O227": 2.23, "Hf179–O198": 2.54, "O195–W264": 1.81, "O210–W264": 1.83, "O220–W264": 1.92, "O236–W264": 1.96, "O243–W264": 1.8}, "broken_bonds_angstrom": {"Ga3–O67": 2.67, "Zn29–O243": 3.19, "Zn32–O190": 2.57, "Zn36–O243": 3.11, "Zn37–O220": 2.73, "Zn54–O206": 2.48, "O70–Hf153": 2.92, "O75–Hf165": 3.49, "O119–Hf171": 3.3, "Hf150–O195": 4.13, "Hf159–O196": 2.91, "Hf160–O227": 3.45, "Hf164–O233": 3.07}}, {"eV_higher": 0.6, "net_spin_moment_mu_B": 0, "new_bonds_angstrom": {"Zn24–O243": 1.97, "O190–W264": 2.12, "O195–W264": 1.85, "O210–W264": 1.84, "O220–W264": 2.2, "O236–W264": 1.83, "O243–W264": 1.86}, "broken_bonds_angstrom": {"In14–O190": 3.7, "Zn24–O236": 3.27, "Zn32–O190": 3.24, "Zn36–O243": 2.5, "O119–Hf171": 3.01, "Hf164–O233": 2.95, "Hf168–O218": 3.15, "Hf174–O243": 3.97}}]}}, {"charge": "+1", "formation_energy_eV": {"HSE06": 1.91, "HISS": 1.48}, "in_HSE06": {"net_spin_moment_mu_B": 1, "atoms": [{"atom": "W264", "bonds_angstrom": {"O210": 1.783, "O243": 1.88, "O236": 1.881, "O195": 1.964, "O220": 2.123}, "iao_charge": 1.77}], "new_bonds_angstrom": {"O195–W264": 1.96, "O210–W264": 1.78, "O220–W264": 2.12, "O236–W264": 1.88, "O243–W264": 1.88}, "largest_move_of_a_host_atom_angstrom": {"within 5 Å": 0.16, "beyond": 0.27}, "hirshfeld_spins": {"W264": 0.75}, "hyperfine_couplings_MHz": [{"atom": "W264", "isotope": "W-183", "isotropic": -125.6, "principal_values": [-193.5, -98.1, -85.1]}, {"atom": "O243", "isotope": "O-17", "isotropic": -0.9, "principal_values": [-19.7, 7.5, 9.4]}, {"atom": "O220", "isotope": "O-17", "isotropic": -7.1, "principal_values": [-16.8, -3.0, -1.6]}, {"atom": "Hf150", "isotope": "Hf-177", "isotropic": 12.0, "principal_values": [10.6, 11.0, 14.4]}], "localised_orbitals": [{"eV": 2.14, "spin": "up", "filling": 1.0, "share_on_the_near_atoms": 0.95, "largest_shares": {"W264": 0.57, "O195": 0.09, "O243": 0.09}}, {"eV": 4.62, "spin": "up", "filling": 0.0, "share_on_the_near_atoms": 0.74, "largest_shares": {"W264": 0.43, "O210": 0.09, "O236": 0.08}}, {"eV": 4.84, "spin": "down", "filling": 0.0, "share_on_the_near_atoms": 0.51, "largest_shares": {"W264": 0.29}}, {"eV": 4.94, "spin": "down", "filling": 0.0, "share_on_the_near_atoms": 0.68, "largest_shares": {"W264": 0.4, "O236": 0.08}}], "included_correction_for_periodic_images_eV": 0.02, "near_atoms_angstrom": {"W264": [0.0, 0.0, 0.0], "O210": [-0.09, -1.68, 0.58], "O243": [1.74, 0.5, -0.51], "O236": [-1.14, 1.44, -0.38], "O195": [0.62, 0.66, 1.74], "O220": [-0.14, -0.83, -1.95], "Zn36": [1.6, -0.02, -2.58], "O131": [-2.81, -1.18, 0.2], "Zn37": [-0.06, -2.86, -1.41], "O190": [2.57, -1.7, -1.55], "Zn35": [-1.38, -0.07, -3.21], "Zn24": [-0.56, 2.81, -2.01], "Hf158": [-0.27, -0.36, 3.48], "Hf150": [2.24, 1.98, 2.11], "O68": [1.17, 1.91, -2.9], "O213": [0.81, -1.95, 3.02], "O191": [1.98, 3.09, 0.41]}}, "change of HSE06's formation energy in a cell of twice the area, eV": -0.01}], "to_add_to_HSE06's_formation_energies_eV": {"with Hf from amorphous HfO₂ that is in equilibrium with the element O": -10.39}, "charges_tried_and_not_held": {"HSE06": {"0": "an electron lay in the stack's own empty states, wholly or in part"}, "r²SCAN": {"+1": "an electron lay in the stack's own empty states, wholly or in part", "0": "an electron lay in the stack's own empty states, wholly or in part"}}, "agreement_of_the_functionals": {"formation_energies_of_one_sign": "1 of 2"}, "run_times": ["r²SCAN relaxation in our DFT code, 8 runs (263 atoms): 108 to 806 s each on 16 vCPUs (AMD EPYC, Intel Xeon).", "search of the defect's forms with the learned potential PET-MAD, 2 runs (263 atoms): 206 to 321 s each on 16 vCPUs (AMD EPYC).", "r²SCAN single point with a search for lower states in our DFT code, 2 runs (263 atoms): 173 to 361 s each on 32 vCPUs (AMD EPYC).", "r²SCAN rough single points on the proposed forms in our DFT code, 2 runs (263 atoms): 270 s each on 16 vCPUs (AMD EPYC).", "relaxations with a learned potential, and not DFT, 2 runs (263 atoms): 10 to 13 s each on one shared H100.", "HSE06 relaxation in our DFT code, 2 runs (263 to 526 atoms): 42 to 44 s each on one H200.", "HSE06 single point with a search for lower states in our DFT code, 3 runs (263 atoms): 1,211 to 5,045 s each on 32 vCPUs (AMD EPYC, Intel Xeon).", "HSE06 relaxation in our DFT code, 4 runs (263 atoms): 460 to 1,227 s each on 32 vCPUs (AMD EPYC, AMD EPYC 9755).", "HISS single point with a search for lower states in our DFT code, 2 runs (263 atoms): 101 to 122 s each on one H100.", "HISS single point with a search for lower states in our DFT code (263 atoms): 1,617 s on 32 vCPUs (AMD EPYC).", "TASK single point with a search for lower states in our DFT code, 2 runs (263 atoms): 23 s each on one H100.", "TASK single point with a search for lower states in our DFT code (263 atoms): 174 s on 32 vCPUs (AMD EPYC).", "HSE06 single point with a search for lower states in our DFT code (263 atoms): 67 s on one H100.", "r²SCAN relaxation in our DFT code (263 atoms): 19 s on one H100.", "HSE06 relaxation in our DFT code, 2 runs (526 atoms): 106 to 239 s each on one H100."]}